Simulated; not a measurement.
{"formula": "Sc2ZrMoO8", "space_group": "Cmmm", "property": "surface energy and band edges", "of": {"face": "(1 1 2)", "termination": "O, with 3 O at 0.18 Å beneath it as cut"}, "method": {"name": "r²SCAN on a slab, with HSE06 for the band edges that are marked so", "program": "dft", "known_error": "In our tests on ten faces, ionisation energies were on average 0.4 eV off in HSE06 and 0.8 in r²SCAN, and up to 1.1 and 1.7 too low (MgO), and seven faces' affinities 0.3 and 0.4 eV off on average, and up to 0.9 and 1.2; the surface energy is untested."}, "notes": ["The cut breaks 7.3 Sc–O (2.04 to 2.14 Å), 3.7 Mo–O (1.93 Å) and 3.7 Zr–O (2.14 Å) bonds per nm², for the two new faces together.", "The slab is bare and stoichiometric. A learned potential (PET-OMat) chose its cut and starting positions, from which r²SCAN relaxed it, with its middle held. A reconstruction may have been missed.", "The remaining notes are on the crystal's structure and ground state.", "The gap in r²SCAN is typically 20 to 30% too narrow, by our tests."], "caution": "Some of these results are doubtful; see the notes after them.", "structure": {"cell": {"a": 6.69, "b": 6.839, "c": 6.299}, "sites": [["Sc", "4k", 0, 0, 0.2482], ["Zr", "2b", 0.5, 0, 0], ["Mo", "2c", 0.5, 0, 0.5], ["O", "4g", 0.196, 0, 0], ["O", "4h", 0.2151, 0, 0.5], ["O", "8n", 0, 0.3121, 0.2718]], "relaxed_in": "r²SCAN", "starting_structure": "a calculated one from the Alexandria database", "slab": {"atoms": 72, "thickness_A": 15.8, "surface_cell": {"a": 4.78, "b": 11.45, "gamma": 88.9}}}, "values": {"surface_energy_J_per_m2": 1.14, "ionisation_energy_eV": 7.22, "electron_affinity_eV": 5.29, "ionisation_energy_hse06_eV": 7.95, "electron_affinity_hse06_eV": 5.04, "gap_at_face_eV": 1.93, "tensile_surface_stress_averaged_over_directions_N_per_m": -0.1, "outer_atoms_move_out_from_slab_middle_A": {"O": -0.09}}, "ground_state": {"method": "r²SCAN", "program": "dft", "energy_above_hull_meV_per_atom": 76, "magnetic_order": "none"}, "notes_on_the_results": {"notes": ["Relaxing moves O atoms by up to 1.8 Å, so the values are of a face that has rearranged, and may no longer end as it was cut."]}, "run_times": {"this_property": ["The learned potential PET-OMat, first guess at the structure, which DFT may not use (12 atoms): 13 s on 4 vCPUs (AMD EPYC).", "The learned potential PET-OMat, screening and relaxations of candidate slabs, 3 runs (at most 128 atoms): from 2.3 min (1 face) to 8.6 min (13 faces) on 16 vCPUs (AMD EPYC), summing to 14 min.", "r²SCAN relaxation in a fixed cell, 6 runs (cell with vacuum): from 10 s (36 atoms, 9 k-points, 7 steps) to 48 s (48 atoms, 9 k-points, 10 steps) on 16 vCPUs, summing to 3.3 min.", "r²SCAN single point, 6 runs: from 6 s (12 atoms, 96 k-points) to 28 s (36 atoms, 12 k-points, cell with vacuum) on 4 vCPUs (AMD EPYC), summing to 92 s.", "r²SCAN single point, 6 runs (cell with vacuum): from 10 s (48 atoms, 12 k-points) to 64 s (72 atoms, 10 k-points) on 16 vCPUs, summing to 2.2 min.", "r²SCAN single point with band energies, 3 runs (cell with vacuum): from 34 s (72 atoms, 12 k-points, bands at 16 k-points) to 43 s (60 atoms, 12 k-points, bands at 16 k-points) on 16 vCPUs, summing to 1.9 min.", "r²SCAN single point with band energies, 2 runs (12 atoms, bands at 1 k-point): 10 s (54 k-points) and 11 s (64 k-points) on 4 vCPUs (Intel Xeon).", "HSE06 single point with band energies (12 atoms, 64 k-points, bands at 2 k-points): 18 s on 16 vCPUs (AMD EPYC).", "HSE06 single point, 3 runs (cell with vacuum): from 15 s (36 atoms, 4 k-points) to 68 s (48 atoms, 6 k-points) on 16 vCPUs (AMD EPYC), summing to 1.9 min.", "Together these used 6.6 vCPU-hours.", "These runs were for 3 cuts of its faces together."]}}